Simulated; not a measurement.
{"formula": "CeNiSn", "space_group": "P6_3/mmc", "property": "band gap", "method": {"name": "HSE06, without phonons or spin–orbit coupling", "program": "dft", "known_error": "In our tests HSE06 closed several narrow gaps, of up to 0.3 eV, and an optical one of 0.75 eV. A zero can also be false where the real crystal has a lower symmetry."}, "notes": ["The remaining notes are on the crystal's structure and ground state.", "A real form can lie above another if it is made at high pressure or temperature. DFT can also misrank two forms, as r²SCAN puts rutile above anatase, and hcp Co above bcc.", "r²SCAN leaves the 4f electron of trivalent Ce at the Fermi level, which can make an insulator a metal. A partly filled 4f shell has several states in r²SCAN, and a calculation can end in one that is up to 0.1 eV per atom above the lowest.", "r²SCAN can give a metal moments that are too large, or that the real one lacks, and can choose the wrong order."], "caution": "Some of these results are doubtful; see the notes after them.", "values": {"band_gap_eV": 0.0}, "structure": {"cell": {"a": 4.525, "c": 7.622}, "sites": [["Ce", "2a", 0, 0, 0], ["Ni", "2c", "1/3", "2/3", 0.25], ["Sn", "2d", "1/3", "2/3", 0.75]], "relaxed_in": "r²SCAN", "starting_structure": "a calculated one from the Materials Project"}, "ground_state": {"method": "r²SCAN", "program": "dft", "energy_above_hull_meV_per_atom": 80, "band_gap_eV": 0.0, "band_gap_with_spin_orbit_eV": 0.0, "magnetic_order": "antiferromagnetic"}, "notes_on_the_results": {"notes": ["The moments change markedly in HSE06: one on Ni is 0.96 μB, against 0.08 μB in r²SCAN.", "In a metal a hybrid usually overstates the moments of d electrons, so the larger moment needn't be the right one.", "The remaining notes are on the crystal's structure and ground state.", "The crystal lies 80 meV per atom above another structure of this formula, one built by analogy with a form of ThNiSn, in space group F-43m."]}, "run_times": {"this_property": ["HSE06 single point with band energies, 2 runs (12 atoms, 54 k-points, bands at 11 k-points, spin-polarised): 28 to 29 min each on 16 vCPUs (AMD EPYC).", "PBEsol+U single point, 2 runs (12 atoms, 8 k-points, spin-polarised): 15 s to 3.1 min each on 4 vCPUs (AMD EPYC).", "PBEsol+U search for the lowest filling of the orbitals (12 atoms, 8 k-points, spin-polarised, light settings): 66 s on 4 vCPUs (AMD EPYC).", "Together these used 16 vCPU-hours."]}}